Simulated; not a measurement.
{"formula": "Mo2Sb2O11", "space_group": "R-3m", "property": "dielectric response", "method": {"name": "r²SCAN perturbation theory for the field, and r²SCAN+rVV10 finite displacements for the vibrations, at 0 K", "program": "dft"}, "notes": ["The indices and the reflectance, at normal incidence, hold well below the gap and above the vibrations, and the polarisability is by Clausius and Mossotti's relation. A single permittivity is a mean over directions, and the single index and the reflectance follow from the mean electronic permittivity. The principal indices are listed lowest first, and the birefringence is their spread.", "Tensors have x along a and y in the plane of a and b, and a Born tensor is that of the atom at its site's listed position, with a row for each direction of the field. An element's sites are numbered in the structure's order.", "The listed frequencies are harmonic, at Γ and transverse, with each degenerate set given once, and a negative one is imaginary. Stability away from Γ wasn't calculated.", "The values leave out spin–orbit coupling.", "The remaining notes are on the crystal's structure and ground state.", "The gap in r²SCAN+rVV10 is typically 20 to 30% too narrow, by our tests."], "values": {"static_permittivity": null, "electronic_permittivity": 3.59, "ionic_permittivity": null, "refractive_index": 1.9, "principal_refractive_indices": [1.828, 1.928, 1.928], "birefringence": 0.1, "reflectance_below_the_gap": 0.096, "electronic_polarisability_Å3_per_formula_unit": 24.9, "static_permittivity_tensor": null, "electronic_permittivity_tensor": [[3.72, 0, 0], [0, 3.72, 0], [0, 0, 3.34]], "born_charges_e": [{"site": "Mo", "mean": 4.39, "tensor": [[4.69, 0, 0], [0, 4.69, 0], [0, 0, 3.79]]}, {"site": "Sb", "mean": 6.08, "tensor": [[6.37, 0, 0], [0, 6.37, 0], [0, 0, 5.51]]}, {"site": "O1", "mean": -1.18, "tensor": [[-0.58, 0, 0], [0, -0.58, 0], [0, 0, -2.36]]}, {"site": "O2", "mean": -1.99, "tensor": [[-1.33, 0, 0], [0, -2.79, 0.87], [0, 1.08, -1.86]]}, {"site": "O3", "mean": -2.1, "tensor": [[-3.21, 1.3, 1.37], [1.3, -1.71, -0.79], [1.04, -0.6, -1.38]]}], "infrared_active_frequencies_cm-1": [-114, 161, 198, 211, 238, 286, 334, 360, 363, 770, 873, 922, 1017, 1030], "permittivity_that_each_adds": null, "other_optical_frequencies_cm-1": [-138, 83, 147, 154, 176, 184, 273, 296, 336, 378, 398, 811, 981, 1016], "highest_polar_longitudinal_frequency_cm-1": 1031}, "structure": {"cell": {"a": 5.604, "c": 24.797}, "sites": [["Mo", "6c", 0, 0, 0.3858], ["Sb", "6c", 0, 0, 0.1273], ["O", "6c", 0, 0, 0.3174], ["O", "9d", 0.5, 0, 0.5], ["O", "18h", 0.1592, 0.8408, 0.0756]], "relaxed_in": "r²SCAN+rVV10", "starting_structure": "a calculated one from the Open Quantum Materials Database"}, "ground_state": {"method": "r²SCAN+rVV10", "program": "dft", "energy_above_hull_meV_per_atom": 69, "magnetic_order": "none"}, "notes_on_the_results": {"notes": ["The static permittivity is too unsure to count as a result. A vibration at Γ is imaginary, at 138i cm⁻¹, so in r²SCAN+rVV10 the crystal would distort, unless zero-point motion or heat holds it. The ions' response holds only at a minimum. Moving the atoms along the vibration at 138i cm⁻¹ would lower the space group to R32. From the electrons and the real vibrations alone, the static permittivity would be 10.2 in the plane of a and b and 6.10 along c, with a mean of 8.84. That leaves out a polar vibration that came out imaginary or at zero, so a real crystal's value may be far higher for a field along that vibration's dipole.", "The lowest optical vibration's kinetic energy is 100% O, and the highest one's 95% O.", "By site, the lowest vibration's kinetic energy is 78% O2 and 22% O3.", "The structure's symmetry forbids piezoelectricity."], "on_the_method": {"known_error": "In our tests against measurements, in r²SCAN, electronic permittivities under 5, in transition metals' compounds, were typically 10% off (4 crystals)."}}, "run_times": {"this_property": ["r²SCAN+rVV10 finite-difference Γ-point phonons with their ground state (15 atoms, 108 k-points): 2.5 min on 16 vCPUs (Intel Xeon).", "r²SCAN DFPT permittivity and Born charges with their ground state (15 atoms, 108 k-points, further k-points of its own for the field's response): 16 s on 16 vCPUs (AMD EPYC).", "Together these used 44 vCPU-minutes."]}}